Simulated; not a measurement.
{"formula": "Rb2CrI6", "space_group": "Fm-3m", "property": "Bader charges", "method": {"name": "r²SCAN+U+rVV10 (U = 1 eV on Cr), with Bader's analysis of the density", "program": "our DFT code", "known_error": "In our tests on over 100 crystals, our DFT code's and VASP's mean charges of an element differed by 0.01 e in the median, and by about 0.3 e at most, in perchlorates, where our DFT code's match a calculation with all the electrons."}, "notes": ["A Bader charge is not an oxidation state: in a salt it's usually smaller, and in an alloy it also counts how the atoms share the space.", "Our own script averages the atoms' charges, and gives any maximum of the density on a bond between two like atoms of a non-metal or metalloid to those atoms.", "Electrons between the atoms, as in an electride, count as an atom's unless the density has a maximum there.", "The values leave out spin–orbit coupling.", "The remaining notes are on the crystal's structure and ground state.", "r²SCAN+U+rVV10 can choose the wrong magnetic order, or give one to a crystal that really has none."], "caution": "The crystal's structure or ground state is in some doubt; see the notes after the results.", "values": {"mean_charges_e": {"Rb": 0.85, "Cr": 1.25, "I": -0.49}, "mean_basin_volumes_Å3": {"Rb": 29.8, "Cr": 11.4, "I": 46.1}}, "structure": {"cell": {"a": 11.159}, "sites": [["Rb", "8c", 0.25, 0.25, 0.25], ["Cr", "4a", 0, 0, 0], ["I", "24e", 0.2444, 0, 0]], "relaxed_in": "r²SCAN+U+rVV10 (U = 1 eV on Cr)", "starting_structure": "a calculated one from the Alexandria database"}, "ground_state": {"method": "r²SCAN+U+rVV10", "program": "our DFT code", "energy_above_hull_meV_per_atom": 42, "magnetic_order": "antiferromagnetic"}, "notes_on_the_results": {"notes": ["The remaining notes are on the crystal's structure and ground state.", "The crystal comes out as a metal with its U, which suits insulators: a U favours moments, and an order of charges or orbitals that would open a gap can be missed.", "Spin–orbit coupling takes the ground state's density of states at the Fermi level from 0.69 to 0.86 per eV per atom. So large a change may come from a sharp peak, and is then unreliable."]}, "run_times": {"this_property": ["Our DFT code, r²SCAN+U+rVV10 single point with Bader charges (18 atoms, 256 k-points, spin-polarised): 2.0 min on 16 vCPUs (Intel Xeon)."]}}